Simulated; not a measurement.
{"formula": "K3Nd3US8", "space_group": "R-3m", "property": "refractive index and optical absorption", "method": {"name": "r²SCAN+rVV10 by independent particles, moved to HSE06's gap, without excitons, local fields, phonons or spin–orbit coupling", "program": "Our DFT code (and our DFT code for the ground state's spin–orbit coupling)", "known_error": "We have no test on magnets or with 4f electrons held in the core, and in our tests on 54 other crystals with direct gaps over 1.2 eV, it missed the refractive index measured below the gap by 3% on average."}, "notes": ["Spin–orbit coupling, which is left out, splits a partly filled f shell, and may change the gap and this spectrum markedly.", "The onsets share the error of HSE06's gap. We have no test on such magnets, and in our tests on four magnetic dioxides of actinides HSE06 missed the measured gap by 0.3 eV on average.", "The remaining notes are on the crystal's structure and ground state.", "Nd is calculated as trivalent, with its 4f electrons held in the core, so their moment and levels are left out. Its PAW file is pslibrary's, regenerated with an added f projector that was set by agreement with VASP.", "A partly filled 5f shell has several states in r²SCAN, and a calculation can end in one that is up to 0.1 eV per atom above the lowest, with another gap and another ranking of the magnetic orders.", "The ground state's moments on uranium are the spins alone, without the orbital moments that spin–orbit coupling brings. The real moments on uranium, and their order, may be quite different, or they may vanish.", "r²SCAN puts the filled 5f levels of uranium too high and the empty ones too low, so the real gap may be much wider than r²SCAN's.", "r²SCAN+rVV10 can choose the wrong magnetic order, or give one to a crystal that really has none."], "caution": "Some of these results are doubtful; see the notes after them.", "values": {"refractive_index_at_long_wavelengths": 2.06, "electronic_permittivity": 4.26, "refractive_index_at_589_nm": 2.14, "refractive_index_at_589_nm_by_polarisation": {"across c": 2.2, "along c": 2.0}, "birefringence_at_long_wavelengths": 0.163, "birefringence_at_589_nm": 0.201, "abbe_number": null, "onset_of_direct_absorption_at_1_per_μm_eV": 2.82, "onset_above_band_gap_eV": 0.22, "onset_of_direct_absorption_at_10_per_μm_eV": 4.61, "direct_absorption_at_589_nm_per_μm": 0, "efficiency_of_an_ideal_solar_cell_0.5_μm_thick_by_direct_absorption_percent": 5.3}, "structure": {"cell": {"a": 8.278, "c": 22.02}, "sites": [["K", "9d", 0.5, 0, 0.5], ["Nd", "9e", 0.5, 0, 0], ["U", "3a", 0, 0, 0], ["S", "6c", 0, 0, 0.2632], ["S", "18h", 0.1602, 0.8398, 0.067]], "relaxed_in": "r²SCAN+rVV10", "starting_structure": "a calculated one from the Alexandria database"}, "ground_state": {"method": "r²SCAN+rVV10", "program": "Our DFT code, and our DFT code for spin–orbit coupling", "energy_above_hull_meV_per_atom": 30, "magnetic_order_without_4f_moments": "antiferromagnetic"}, "notes_on_the_results": {"notes": ["Every transition is moved up by 1.81 eV, which makes the least direct gap 2.59 eV, as in HSE06. That is also its band gap.", "The transition across r²SCAN+rVV10's least direct gap is forbidden or nearly so: its Kane energy 2|p|²/m is under 0.01 eV. The first transition at that point whose mean Kane energy is 1 eV or more lies 2.23 eV higher.", "Some polarisation reaches 1 per μm at 2.78 eV, and at 3.72 eV all of them do, a spread of 0.93 eV. By axis, it is first reached at 2.80 eV across c and 3.68 eV along c. In between, the strongest absorption falls back to 0.92 per μm, at 2.92 eV.", "Up to 10 eV, the mean ε₂, smoothed by 0.1 eV, has peaks of 0.50 at 3.4 eV, 5.1 at 5.9 eV and 8.2 at 8.5 eV.", "The mean index rises by 0.0676 from 656 to 486 nm, for an Abbe number of 16.8, which doesn't count, since the crystal absorbs at or near those wavelengths.", "The mean indices, the absorption, its onsets and the efficiency are from n and k averaged over the three principal polarisations, whose permittivities are the eigenvalues of the complex tensor. The electronic permittivity is the mean of those eigenvalues in the static limit, and so needn't be the mean index squared.", "Sunlight (AM1.5G) offers 5.1 mA/cm² above the band gap of 2.59 eV, of which a film 500 nm thick on a mirror, with no reflection at its front, absorbs 2.5. With only the radiative loss of a perfect absorber with that gap, a film's efficiency would be 5.3%. That is as uncertain as the absorption near the edge.", "The shift exceeds the gap that it corrects, so the strength of the absorption near the edge is uncertain. Where that absorption is strong, the index is uncertain too, even at long wavelengths. In a magnet one shift for all transitions is crude, and those within an ion's own shell, which colour many such crystals, are missing. Its magnetic order, with its orbitals, has less symmetry than the given structure, and so adds to any difference between polarisations. Domains, or warmth, would average that part out. With uranium, spin–orbit coupling could move the edge, and no value from this spectrum is corrected for that. If p, d or f levels of uranium form a band edge, spin–orbit coupling mixes them, which can brighten a weak or forbidden transition, though not one that parity forbids, and can shrink the spread between polarisations. The 4f electrons of Nd are held in the core, so every transition from or to them is missing, and the real crystal can absorb light below these onsets. r²SCAN+rVV10 misplaces the f levels of uranium, so the transitions from or to them are unreliable.", "The order of its spins splits polarisations that the given structure makes alike, so the spread of the onsets is unsure, and the birefringence may owe something to that order.", "The remaining notes are on the crystal's structure and ground state.", "In its magnetic order, a distortion shifts atoms by up to 0.01 Å, which is averaged out in the structure that is given.", "The earlier builds can't add it with PAW files that hold 4f electrons in the core. The runs started from the ground state's moments, but not from its filling of the f orbitals, and may have ended in another. The two runs' gaps are 0.86 eV with the coupling and 0.86 eV without it, and the gap that is given adds that change to the ground state's own. The run with the coupling was started afresh, and also from the state without it. They ended up to 0.8 meV per atom apart, and the lowest is given, though there may be lower states. That one has probably filled other f orbitals than the run without the coupling, so its changes include that. The spins' common axis was held where it started, and another may be lower in energy."]}, "run_times": {"this_property": ["Our DFT code, HSE06 single point with band energies, 2 runs (30 atoms, 8 k-points, bands at 7 k-points, spin-polarised): 19 to 36 min each on 32 vCPUs.", "Our DFT code, PBEsol+U single point, 2 runs (30 atoms, 4 k-points, spin-polarised): 42 to 71 s each on 4 vCPUs (Intel Xeon).", "Our DFT code, PBEsol+U search for the lowest filling of the orbitals (30 atoms, 4 k-points, spin-polarised, light settings): 11 min on 4 vCPUs (Intel Xeon).", "Our DFT code, r²SCAN+rVV10 single point with independent-particle optics, 2 runs (30 atoms, 48 k-points, spin-polarised): 8.7 min (1 k-point for the optics, 101 empty bands) and 1.8 h (207 empty bands, k·p interpolation between the k-points) on 16 vCPUs (Intel Xeon).", "Together these used 61 vCPU-hours."]}}